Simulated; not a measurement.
{"property": "binding of a point defect to a dislocation", "host": "GaAs", "host_structure": "zinc-blende", "dislocation": "30° Shockley partial", "burgers_vector": "1/6⟨112⟩, 2.31 Å long", "line": "⟨110⟩", "glide_plane": "{111}", "core": "Ga core", "form": "glide set, with its core atoms paired along the line", "defect": "Au in place of Ga", "series": ["Substitutes for Ga, and its vacancy, at the 30° Shockley partial (Ga core) in GaAs, by defect", "Au in place of Ga at the dislocations of GaAs, by dislocation"], "definition": "The defect's energy in the perfect crystal less that at its best place found at the core, each over the same cell without it, so that a positive value means attraction. The defect is defined by the atoms added and removed, and may take any shape. The main value has the Fermi level at the middle of each method's own gap, and on each side the charge that HSE06 makes stable there, among those found. The cores' own bands keep their filling.", "cell": "A periodic cell of 576 atoms, 16.0 Å long along the line, has two straight dislocations of opposite sign, joined by a ribbon of intrinsic stacking fault. Each lies 19 Å from the nearest other, and the cell was strained to cancel its mean stress, except along the line. The two cores are chemically unlike, and can carry opposite charges, which shifts each one's electrostatic potential. One dislocation takes the defect.", "method": "Plane-wave PAW DFT in our DFT code, at 0 K, with no vibrations or spin–orbit coupling. Every run has a cutoff of 330 eV (the middle of its fade, and below the program's default for many elements), with our DFT code's larger frozen core for As, and Gaussian smearing of 0.01 eV. r²SCAN relaxed the structures, at its own lattice. The values in HSE06 and a dielectric-dependent r²SCAN hybrid (8.6% exact exchange, which is 1/ε∞ in r²SCAN) are single points on those. Each supercell's energy follows our DFT code's search for lower electronic states, magnetic ones included. The reference is a perfect supercell of 576 atoms with the same length along the line. Forces are under 0.02 eV/Å, at the k-point (¼, ¼, ¼). Charged cells have Kumagai and Oba's correction, with r²SCAN's static permittivity (a mean of 13.7), and the two cells are aligned by the potential at the atoms farthest from the cores. A charge counts only where our own test finds its carriers bound to the defect, and not spread through the cell or along a core. A carrier that only a hybrid's own relaxation would trap is missed.", "search": "At the core the learned potential PET-MAD made 62 relaxations, from unlike sites and from random leaps. At each charge of the main search another learned potential relaxed 42 starts. DFT relaxed 24 structures: the lowest of those and some sites picked for their strain or bonding, and at other charges its own lowest and some with a bond opened. The perfect crystal was searched likewise, with 9 in DFT.", "known_errors": "This kind of calculation missed its small check against measurements. In Si, r²SCAN binds neutral O 44% and neutral B 90% more strongly than measured, and neutral Au 53% more weakly, though measurements average over sites. A weaker check of sites, mostly against images of nitride alloys, passed with 9 of 10: in eight cases in GaN, AlN and diamond (four from one experiment) r²SCAN puts the solute on the observed side of the core, as its size alone would, and in GaN it picks the dislocation that gathers more Al, but not the one that gathers more Mg. Binding energies in other hosts, and the charge levels, are unchecked. In 15 repeats, a cell with 1.8 times the atoms changed r²SCAN's binding by 0.025 eV (3%) on average, and by up to 0.08 eV (20%) for a charged dopant in GaAs. In 5, a longer line changed it by 0.016 eV (1%) on average. In 29 random cases, two searches from different seeds, one twice as wide and neither with exchanges of atoms, gave main values within 0.05 eV in 25. For a vacancy and an interstitial in SiC they differed by 0.6 and 0.7 eV (19 and 66%). In 6 cases the energy at some charge differed by over 0.1 eV, so the other charges and the levels are less sure. On 67 bindings in 14 semiconductors, r²SCAN in VASP differed by 0.024 eV (2%) on average, and at most by 0.18 eV (43%), for Cu in InP. That leaves out five in which VASP ended in another spin state, and those in which it gave no value. In 58 tests of r²SCAN, PBEsol and RPBE on small cells, these settings gave forces within 0.5% of those at 600 eV with the default cores.", "charge": {"at_the_core": 0, "in_the_perfect_crystal": -1}, "binding_energy_eV": {"r²SCAN": 1.06, "HSE06": 1.17, "dielectric-dependent r²SCAN hybrid": 1.11}, "by_charge": {"+3": {"r²SCAN at the core": "not calculated", "r²SCAN in the perfect crystal": "leaves holes in a band"}, "+2": {"r²SCAN at the core": "3 As at 2.41–2.51 Å, 0.0 μB, but not stable while the clean core is neutral, so the core itself may hold these carriers", "r²SCAN in the perfect crystal": "4 As at 2.50 Å, 0.0 μB, and metastable, as freeing carriers to a band gains 0.08 eV"}, "+1": {"r²SCAN at the core": "3 As at 2.42–2.53 Å, 1.0 μB", "r²SCAN in the perfect crystal": "4 As at 2.49–2.52 Å, 1.0 μB", "binding_eV": {"r²SCAN": 1.54, "HSE06": 1.96}}, "0": {"r²SCAN at the core": "3 As + 1 Ga at 2.43–2.62 Å, 0.0 μB", "r²SCAN in the perfect crystal": "4 As at 2.49–2.51 Å, 0.0 μB", "binding_eV": {"r²SCAN": 1.27, "HSE06": 1.5}}, "−1": {"r²SCAN at the core": "4 As at 2.51–2.56 Å, 1.0 μB, and metastable, as freeing carriers to a band gains 0.13 eV", "r²SCAN in the perfect crystal": "4 As at 2.49–2.51 Å, 1.0 μB"}, "−2": {"r²SCAN at the core": "4 As at 2.51–2.53 Å, 0.0 μB, and metastable, as freeing carriers to a band gains 0.07 eV", "r²SCAN in the perfect crystal": "4 As at 2.49 Å, 0.0 μB"}}, "charge_levels": {"about": "Transitions between the charges that count, in eV above the perfect crystal's valence edge, so with no shallow, hydrogen-like ones. HSE06 has only the charges that r²SCAN makes stable in or near its gap, at the core or in the crystal. The core's are given only within the window in which the clean core stays neutral, as judged by the clean array's bands and by opening a bond to trap two carriers.", "r²SCAN": {"crystal's_gap": 0.96, "in_the_perfect_crystal": {"+1/0": 0.02, "0/−1": 0.27, "−1/−2": 0.57}, "window": [0.18, 0.88], "at_the_core": {"+1/0": 0.29}, "binding_eV_with_the_Fermi_level_at_the_window's_ends": [1.38, 0.34]}, "HSE06": {"crystal's_gap": 1.36, "in_the_perfect_crystal": {"+1/0": 0.02, "0/−1": 0.36, "−1/−2": 0.7}, "window": [0.42, 1.27], "at_the_core": {"+1/0": 0.48, "0/−2": 1.22}, "binding_eV_with_the_Fermi_level_at_the_window's_ends": [1.5]}}, "by_place": {"about": "r²SCAN's binding at each unlike place that it relaxed, with the charge 0 there and in the perfect crystal.", "columns": ["x from the core's middle (Å)", "y", "the clean site's volume (% over the crystal's)", "nearest atoms", "binding (eV)"], "rows": [[0.1, 0.7, -0.4, "3 As + 1 Ga at 2.43–2.62 Å", 1.27], [0.1, 0.8, -1.0, "3 As + 1 Ga at 2.43–2.63 Å", 1.25], [0.1, 0.7, -1.0, "3 As at 2.42–2.46 Å", 1.17], [0.1, 0.7, -0.4, "3 As at 2.42–2.46 Å", 1.17], [1.9, -2.7, 5.0, "4 As at 2.50–2.57 Å", 0.7], [1.8, -2.9, 5.0, "4 As at 2.49–2.58 Å", 0.46], [-0.7, 3.5, -4.7, "4 As + 1 Ga at 2.48–3.02 Å", 0.22], [11.1, -9.4, 0.0, "4 As at 2.50–2.51 Å", 0.05, "between the dislocations"]]}, "structures_in_r²SCAN": {"about": "Of the main states. Atoms are given in Å from the guest, with z along the line, and at the core y normal to {111}. The crystal's nearest neighbours are 2.45 Å apart. A Löwdin charge depends on its basis, and suits only a comparison of the two places.", "clean_core": {"period_ang": 8.02, "in_8.02_ang_of_line": {"rings_of_3_4_5_or_7_atoms": {"5": 3}, "atoms_without_their_four_usual_neighbours": {"Ga bonded to 3 As and 1 Ga": 2}}, "shortest_and_longest_bonds_ang": {"Ga–As": [2.41, 2.56], "Ga–Ga": [2.48, 2.48]}, "least_and_greatest_bond_angle_deg": [88, 129]}, "at_the_core": {"ang_from_the_core's_middle": 0.7, "side": "the extra half-plane's (compressed)", "clean_site's_Voronoi_volume_percent_over_the_crystal's": -0.4, "clean_site's_neighbours": {"As": 3, "Ga": 1}, "electron's_potential_energy_at_the_clean_site_over_the_far_atoms'_eV": 0.65, "nearest_atoms": "3 As + 1 Ga at 2.43–2.62 Å", "ang_off_its_site": 0.08, "host_atoms_that_moved_over_0.3_bonds": 0, "Lowdin_charge_e": 0.66, "moment_added_to_the_cell_muB": 0.0, "atoms": ["Au 0.00 0.00 0.00", "As -2.14 -1.15 -0.11", "As 0.07 2.43 -0.54", "As 1.96 -1.05 -1.25", "Ga -0.15 0.04 2.62", "Ga 3.21 -0.26 0.74", "As 2.03 -1.04 2.78", "Ga -1.15 3.25 1.37", "Ga -3.39 -0.27 1.76", "Ga -3.09 -0.24 -2.26", "Ga -1.84 -3.56 0.06", "Ga 2.33 3.18 -0.83", "As -0.02 2.37 3.32", "Ga -1.07 3.05 -2.58", "Ga 1.83 -3.47 -1.52", "As 3.42 2.21 1.11", "As -3.38 2.21 1.55", "As -2.07 -1.04 3.71"]}, "in_the_perfect_crystal": {"nearest_atoms": "4 As at 2.49–2.51 Å", "ang_off_its_site": 0.02, "host_atoms_that_moved_over_0.3_bonds": 0, "Lowdin_charge_e": 0.67, "moment_added_to_the_cell_muB": 1.0, "guest's_Hirshfeld_moment_muB": 0.2, "charge_correction_eV": 0.06, "atoms": ["Au 0.00 0.00 0.00", "As 0.09 2.49 -0.02", "As -2.32 -0.92 -0.02", "As 1.16 -0.82 2.06", "As 1.14 -0.81 -2.08", "Ga -1.09 3.25 1.97", "Ga -3.43 -0.05 1.96", "Ga -1.10 3.26 -1.99", "Ga -3.44 -0.05 -1.99", "Ga 3.44 -0.01 -2.02", "Ga 1.16 -3.24 -2.02", "Ga 3.45 -0.02 2.02", "Ga 1.16 -3.25 2.02", "Ga 0.04 -0.03 4.04", "Ga 0.03 -0.02 -4.06", "Ga 2.35 3.32 -0.01", "Ga -2.35 -3.32 -0.01"]}}, "run_times": ["r²SCAN relaxation of the host alone in the dipole's cell, with a search for lower electronic states, in our DFT code (576 atoms): 48 s on one H200.", "a search of a defect's sites and shapes, with the learned potential PET-MAD, 2 runs (576 atoms): 164 to 190 s each on 16 vCPUs (Intel Xeon).", "r²SCAN relaxation of the defect in the dipole's cell, with a search for lower electronic states, in our DFT code, 24 runs (576 atoms): 60 to 280 s each on one H100.", "relaxations with a learned potential, and not DFT, 11 runs (576 atoms): 4 to 12 s each on one shared H100.", "HSE06 single point of the defect in the dipole's cell, with a search for lower electronic states, in our DFT code, 4 runs (576 atoms): 115 to 124 s each on one H100.", "HSE06 single point of the host alone in the dipole's cell, with a search for lower electronic states, in our DFT code (576 atoms): 93 s on one H100.", "r²SCAN relaxation of carriers that the clean core traps, in the dipole's cell, with a search for lower electronic states, in our DFT code, 2 runs (576 atoms): 45 to 261 s each on one H200.", "HSE06 single point of carriers that the clean core traps, in the dipole's cell, with a search for lower electronic states, in our DFT code (576 atoms): 93 s on one H200.", "dielectric-dependent r²SCAN hybrid single point of the defect in the dipole's cell, with a search for lower electronic states, in our DFT code (576 atoms): 144 s on one H100.", "dielectric-dependent r²SCAN hybrid single point of the host alone in the dipole's cell, with a search for lower electronic states, in our DFT code (576 atoms): 113 s on one H200.", "r²SCAN relaxation of the host alone in the perfect supercell, with a search for lower electronic states, in our DFT code (576 atoms): 41 s on one H100.", "r²SCAN relaxation of the defect in the perfect supercell, with a search for lower electronic states, in our DFT code, 9 runs (576 atoms): 65 to 226 s each on one H100.", "HSE06 single point of the defect in the perfect supercell, with a search for lower electronic states, in our DFT code, 5 runs (576 atoms): 120 to 386 s each on one H100.", "HSE06 single point of the host alone in the perfect supercell, with a search for lower electronic states, in our DFT code (576 atoms): 87 s on one H200.", "dielectric-dependent r²SCAN hybrid single point of the defect in the perfect supercell, with a search for lower electronic states, in our DFT code (576 atoms): 200 s on one H100.", "dielectric-dependent r²SCAN hybrid single point of the host alone in the perfect supercell, with a search for lower electronic states, in our DFT code (576 atoms): 114 s on one H200."]}